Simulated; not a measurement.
{"formula": "SrCdAsI", "space_group": "R-3m", "property": "Bader charges", "method": {"name": "r²SCAN+rVV10, with Bader's analysis of the density", "program": "our DFT code", "known_error": "In our tests on over 100 crystals, our DFT code's and VASP's mean charges of an element differed by 0.01 e in the median, and by about 0.3 e at most, in perchlorates, where our DFT code's match a calculation with all the electrons."}, "notes": ["A Bader charge is not an oxidation state: in a salt it's usually smaller, and in an alloy it also counts how the atoms share the space.", "Our own script averages the atoms' charges, and gives any maximum of the density on a bond between two like atoms of a non-metal or metalloid to those atoms.", "The values leave out spin–orbit coupling.", "The remaining notes are on the crystal's structure and ground state.", "With spin–orbit coupling a gap in r²SCAN+rVV10 is usually too narrow, so it needn't be nearer the real one than the gap without."], "caution": "The crystal's structure or ground state is in some doubt; see the notes after the results.", "values": {"mean_charges_e": {"Sr": 1.48, "Cd": 0.49, "As": -1.22, "I": -0.76}, "mean_basin_volumes_Å3": {"Sr": 19.7, "Cd": 22.2, "As": 33.0, "I": 53.2}}, "structure": {"cell": {"a": 4.51, "c": 43.893}, "sites": [["Sr", "6c", 0, 0, 0.0838], ["Cd", "6c", 0, 0, 0.3111], ["As", "6c", 0, 0, 0.3751], ["I", "6c", 0, 0, 0.2056]], "relaxed_in": "r²SCAN+rVV10", "starting_structure": "a calculated one from the Alexandria database"}, "ground_state": {"method": "r²SCAN+rVV10", "program": "our DFT code", "energy_above_hull_meV_per_atom": 18, "magnetic_order": "none"}, "notes_on_the_results": {"notes": ["The remaining notes are on the crystal's structure and ground state.", "At its size, the gap in r²SCAN+rVV10 is typically 20 to 40% too narrow, by our tests, and can be under half the real one."]}, "run_times": {"this_property": ["Our DFT code, r²SCAN+rVV10 single point with Bader charges (8 atoms, 169 k-points): 40 s on 4 vCPUs (Intel Xeon)."]}}